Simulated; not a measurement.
{"subject": "Segregation of P to the coincidence interface of Rh(111) with two sheets of graphene", "series": ["Guests at the coincidence interface of Rh(111) with two sheets of graphene, in which the guest changes", "P at the interfaces of Rh (fcc), in which the other material or the faces that meet changes"], "method": "Plane-wave PAW r²SCAN+rVV10, at a cutoff of 450 eV, with no spin–orbit coupling, zero-point energy or entropy. The periodic cell has 155 sites and one guest for every 0.81 nm² of the interface, 9.7 Å from its images. Its size is fixed, and its second interface, whose atoms are held, is 15.8 Å away across the Rh. The learned potential PET-MAD proposed forms at the interface from 68 starts. r²SCAN+rVV10 relaxed 7 of those forms, mostly the likeliest to be lowest. The perfect crystal, in a cell of 108 sites, was searched likewise. The starts had the guest both on sites and in holes, and an atom that it replaces goes to the perfect crystal. A guest beside a vacancy wasn't tried, and a large one may lie lower there. Nor was it tried on the sites of the C or inside that, where it may lie lower. Relaxations ran to 0.015 eV/Å, looser than the program's default, on 6 k-points with a Gaussian smearing of 0.25 eV. Each energy is a single point on 35 k-points, at a smearing of 0.15 eV, with a search for lower electronic states, extrapolated to no smearing. In those the program solves a few k-points and interpolates to the rest, which isn't its default, and the search's trials take a coarser mesh. The other cells' meshes are about as dense. The other methods are such single points on r²SCAN+rVV10's lowest structures, scaled to their own volume of Rh: rev-vdW-DF2 (390 eV, lengths × 1.0064) and RPBE+D4 (390 eV, lengths × 0.995). Neighbours are an element's atoms up to 1.25 times as far as its nearest. A segregation energy is a form's energy less that of the guest's lowest form in the perfect crystal, so a negative one means that the interface binds it. Whether the guest would dissolve or precipitate isn't tested.", "known_errors": "In our tests on 6 cases at interfaces, twice the area moved the lowest segregation energy by 0.04 eV on average (8% of the mean size, and at most 0.11 eV), and the change in the work of separation by 0.07 eV on average (8% of the mean size, and at most 0.18 eV). Harder searches on other potentials found a form over 0.05 eV lower, in the bulk or at the interface, in none of 20 random cases, and on the faces in 4 of 20. None of those tests had a compound wire or SiO2. ", "lab_check": "Too few measurements could be compared to pass or fail our segregation energies at interfaces. Against the only one, a loosely measured enthalpy at Al's interface with Al₂O₃, r²SCAN bound the guest too weakly, by 57% of the measured size.", "clean_interface": {"method": "r²SCAN+rVV10", "surface_cells_of_wire_and_partner": [13, 16], "angle_between_their_shortest_lattice_vectors_deg": 13.9, "wire_strain_percent": 0, "partner_principal_strains_percent": [-1.6, -1.6], "wire_thickness_A": 15.8, "partner_thickness_A": 6.4, "wire_atoms_in_a_full_layer": 13, "wire_atoms_added_at_the_interface": 0, "wires_outer_layers": [{"atoms": 13, "spacing_from_the_partners_first_layer_A": 3.16}], "pairs_across_the_interface": {"Rh-C": {"shortest_A": 2.91}}, "work_of_separation_J_m2": 0.61, "work_of_parting_one_layer_within_the_wire_J_m2": 5.23, "found_by": "learned potentials' searches over translations and the number of the wire's atoms, with the lowest forms relaxed in r²SCAN+rVV10. The orientation and termination were chosen, and the interface was kept sharp."}, "doubts": ["Some of these results are doubtful; see the notes after them."], "in_the_perfect_crystal": [{"form": "in place of Rh", "r²SCAN+rVV10": {"site_without_the_guest": {"neighbours": "12 Rh at a mean 2.68 Å", "Voronoi_volume_A3": 13.6}, "guest_to_neighbours_A": {"Rh": [2.63, 2.63, 2.63, 2.65, 2.65, 2.66, 2.66, 2.66, 2.66, 2.67, 2.68, 2.69]}, "guest_Voronoi_volume_A3": 13.2, "largest_move_of_the_host_A": 0.03, "guest_Bader_charge_e": -0.09, "guest_Hirshfeld_moment_muB": 0.0}, "rev-vdW-DF2": {"guest_Hirshfeld_moment_muB": 0.0}, "RPBE+D4": {"guest_Hirshfeld_moment_muB": 0.0}}, {"form": "interstitial", "r²SCAN+rVV10": {"nearest_site_of_the_clean_cell_A": 1.89, "guest_to_neighbours_A": {"Rh": [2.14, 2.14, 2.14, 2.14, 2.14, 2.14]}, "guest_Voronoi_volume_A3": 9.8, "largest_move_of_the_host_A": 0.25, "guest_Bader_charge_e": 0.6, "guest_Hirshfeld_moment_muB": 0.0, "above_the_lowest_eV": 1.22}}], "at_the_interface": [{"form": "in place of Rh, 1.6 Å from the plane (the roomiest site)", "such_places_per_nm2": 3.71, "r²SCAN+rVV10": {"site_without_the_guest": {"neighbours": "9 Rh at a mean 2.67 Å and 9 C at a mean 3.74 Å", "Voronoi_volume_A3": 16.2}, "guest_to_neighbours_A": {"Rh": [2.43, 2.43, 2.45, 2.65, 2.66, 2.66, 2.68, 2.7, 2.71]}, "guest_Voronoi_volume_A3": 15.5, "largest_move_of_the_host_A": 0.04, "guest_Bader_charge_e": -0.14, "guest_Hirshfeld_moment_muB": 0.0, "segregation_energy_eV": -1.29}, "rev-vdW-DF2": {"guest_Hirshfeld_moment_muB": 0.0}, "RPBE+D4": {"guest_Hirshfeld_moment_muB": 0.0}}, {"form": "in place of Rh, 1.6 Å from the plane", "such_places_per_nm2": 3.71, "r²SCAN+rVV10": {"site_without_the_guest": {"neighbours": "9 Rh at a mean 2.67 Å and 7 C at a mean 3.55 Å", "Voronoi_volume_A3": 15.9}, "guest_to_neighbours_A": {"Rh": [2.41, 2.44, 2.45, 2.63, 2.64, 2.65, 2.72, 2.73, 2.73]}, "guest_Voronoi_volume_A3": 15.3, "largest_move_of_the_host_A": 0.08, "guest_Bader_charge_e": -0.13, "guest_Hirshfeld_moment_muB": 0.0, "segregation_energy_eV": -1.28}}, {"form": "in place of Rh, 1.6 Å from the plane", "such_places_per_nm2": 3.71, "r²SCAN+rVV10": {"site_without_the_guest": {"neighbours": "9 Rh at a mean 2.67 Å and 6 C at a mean 3.47 Å", "Voronoi_volume_A3": 15.9}, "guest_to_neighbours_A": {"Rh": [2.43, 2.43, 2.44, 2.65, 2.66, 2.68, 2.7, 2.71, 2.71]}, "guest_Voronoi_volume_A3": 15.2, "largest_move_of_the_host_A": 0.04, "guest_Bader_charge_e": -0.14, "guest_Hirshfeld_moment_muB": 0.0, "segregation_energy_eV": -1.28}}, {"form": "in place of Rh, 1.6 Å from the plane", "such_places_per_nm2": 3.71, "r²SCAN+rVV10": {"site_without_the_guest": {"neighbours": "9 Rh at a mean 2.67 Å and 8 C at a mean 3.65 Å", "Voronoi_volume_A3": 16.1}, "guest_to_neighbours_A": {"Rh": [2.43, 2.44, 2.45, 2.66, 2.66, 2.66, 2.68, 2.69, 2.71]}, "guest_Voronoi_volume_A3": 15.4, "largest_move_of_the_host_A": 0.04, "guest_Bader_charge_e": -0.14, "guest_Hirshfeld_moment_muB": 0.0, "segregation_energy_eV": -1.28}}, {"form": "in place of Rh, 1.6 Å from the plane", "such_places_per_nm2": 1.24, "r²SCAN+rVV10": {"site_without_the_guest": {"neighbours": "9 Rh at a mean 2.68 Å and 4 C at a mean 3.20 Å", "Voronoi_volume_A3": 15.5}, "guest_to_neighbours_A": {"Rh": [2.42, 2.43, 2.43, 2.66, 2.67, 2.68, 2.69, 2.7, 2.71], "C": [3.3, 3.58, 3.61, 3.65, 4.1, 4.12, 4.12]}, "guest_Voronoi_volume_A3": 15.0, "largest_move_of_the_host_A": 0.13, "guest_Bader_charge_e": -0.13, "guest_Hirshfeld_moment_muB": 0.0, "segregation_energy_eV": -1.23}}, {"form": "near a site of Rh, whose atom it has pushed into a hole, 1.9 Å from the plane", "such_places_per_nm2": 3.71, "r²SCAN+rVV10": {"site_without_the_guest": {"neighbours": "9 Rh at a mean 2.67 Å and 8 C at a mean 3.65 Å", "Voronoi_volume_A3": 16.1}, "guest_to_the_pushed_atom_A": 2.16, "guest_off_that_site_A": 0.65, "guest_to_neighbours_A": {"Rh": [2.16, 2.28, 2.29, 2.32, 2.33]}, "guest_Voronoi_volume_A3": 12.7, "largest_move_of_the_host_but_for_the_pushed_atom_A": 0.26, "guest_Bader_charge_e": 0.16, "guest_Hirshfeld_moment_muB": 0.0, "segregation_energy_eV": -0.96}}, {"form": "in place of Rh, 3.7 Å from the plane (the tightest site)", "such_places_per_nm2": 3.71, "r²SCAN+rVV10": {"site_without_the_guest": {"neighbours": "12 Rh at a mean 2.67 Å", "Voronoi_volume_A3": 13.4}, "guest_off_that_site_A": 0.44, "guest_to_neighbours_A": {"Rh": [2.32, 2.37, 2.4, 2.48, 2.53, 2.61, 2.77, 2.81, 2.89]}, "guest_Voronoi_volume_A3": 13.0, "largest_move_of_the_host_A": 0.09, "guest_Bader_charge_e": 0.09, "guest_Hirshfeld_moment_muB": 0.0, "segregation_energy_eV": -0.21}}], "lowest_form": {"segregation_energy_eV": {"r²SCAN+rVV10": -1.29, "rev-vdW-DF2": -1.21, "RPBE+D4": -1.2}, "agreement": "The methods agree on the sign. In r²SCAN+rVV10, rev-vdW-DF2 and RPBE+D4 the interface binds the guest. They span 0.09 eV, or 7% of the largest."}, "cohesion": {"method": "The cell is parted between its two materials by 13 Å of vacuum, with a dipole correction, and relaxed. The change in the work of separation is the guest's energy on the faces less that in its lowest form at the interface (Rice and Wang's measure), so a positive one strengthens it and a negative one embrittles it. This is ideal brittle parting, with no plasticity, and it matters only as far as the guest gathers there. r²SCAN+rVV10 relaxed 8 of the potential's forms on the faces. The two materials stay joined at the cell's second interface.", "lab_check": "This sort missed its lab check, of the sign of a guest's effect on adhesion. With the guest in the lowest form that counted on either face, r²SCAN (in some cases r²SCAN+rVV10) had the right sign in 12 of 13 cases where it lowers a measured adhesion, and in 6 of 11 where it raises one (3 of 11 before we found values on oxides' faces unsound, and stopped counting them). With the guest kept on the wire's face those were 9 of 13 and 9 of 11. Most of the measurements are loose, and a bare face can be far more reactive than a real one.", "doubts": ["Some of these results are doubtful; see the notes after them."], "with_the_guest_on_the_face_of_the_wire": {"form": "added, 1.6 Å beyond the outermost plane of the face of Rh", "r²SCAN+rVV10": {"guest_to_neighbours_A": {"Rh": [2.23, 2.23, 2.23]}, "largest_move_of_the_host_A": 0.48, "guest_Bader_charge_e": 0.16, "guest_Hirshfeld_moment_muB": 0.0, "change_in_work_function_eV": 0.04, "segregation_energy_eV": -1.87}, "rev-vdW-DF2": {"guest_Hirshfeld_moment_muB": 0.0}, "RPBE+D4": {"guest_Hirshfeld_moment_muB": 0.0}, "change_in_work_of_separation_eV_per_guest": {"r²SCAN+rVV10": -0.58, "rev-vdW-DF2": -0.58, "RPBE+D4": -0.14}, "at_this_coverage": {"r²SCAN+rVV10": {"J_m2": -0.12, "percent_of_the_clean_work": -18.9}}, "agreement": "The methods agree on the sign. In r²SCAN+rVV10, rev-vdW-DF2 and RPBE+D4 it lowers the work of separation of the interface. They span 0.44 eV, or 76% of the largest."}, "with_the_guest_on_the_face_of_the_other_material": {"form": "added, 3.2 Å beyond the outermost plane of the face of C", "r²SCAN+rVV10": {"guest_to_neighbours_A": {"C": [3.39, 3.61, 3.66, 3.68, 4.04, 4.06, 4.12, 4.15, 4.16, 4.17]}, "largest_move_of_the_host_A": 0.48, "guest_Bader_charge_e": 0.01, "guest_Hirshfeld_moment_muB": 2.88, "change_in_work_function_eV": 0.09, "segregation_energy_eV": 3.78}, "rev-vdW-DF2": {"guest_Hirshfeld_moment_muB": 2.86}, "RPBE+D4": {"guest_Hirshfeld_moment_muB": 2.86}, "change_in_work_of_separation_eV_per_guest": {"r²SCAN+rVV10": 5.06, "rev-vdW-DF2": 4.96, "RPBE+D4": 5.75}, "at_this_coverage": {"r²SCAN+rVV10": {"J_m2": 1.0, "percent_of_the_clean_work": 164.5}}, "agreement": "The methods agree on the sign. In r²SCAN+rVV10, rev-vdW-DF2 and RPBE+D4 it raises the work of this parting, which isn't the easiest. They span 0.79 eV, or 14% of the largest."}, "notes_on_the_results": {"doubts": ["The host's moves on the faces count from a stored cell, which moves by up to 0.3 Å with no guest.", "In r²SCAN+rVV10, on the faces, the cell without the guest is magnetic, which may be an artefact.", "In RPBE+D4, on the faces, the program questioned a state or an energy (dispersion_reference_change)."]}}, "structure": {"about": "The lowest form at the interface, relaxed in r²SCAN+rVV10, in Å, from the guest outwards. The interface is normal to z.", "cell": [[9.375, 2.32, 0.0], [-6.696, 6.959, 0.0], [0.0, 0.0, 22.198]], "atoms": "P 0.00 0.00 0.00; Rh 1.34 0.75 -1.89; Rh -1.34 0.75 -1.89; Rh 0.00 -1.56 -1.89; Rh -1.31 2.29 0.25; Rh 2.65 -0.05 0.26; Rh 1.34 2.29 0.25; Rh -1.34 -2.31 0.27; Rh -2.68 -0.01 0.26; Rh 1.33 -2.35 0.26; C -0.66 -0.80 3.46; Rh 0.00 3.08 -1.90; Rh -2.69 -1.57 -1.90; Rh 2.69 -1.58 -1.90; C -1.00 0.56 3.52; C 0.68 -1.18 3.46; C 1.68 -0.21 3.45; C 0.01 1.52 3.57; C 1.35 1.14 3.51; C -1.66 -1.76 3.33; C -2.33 0.94 3.47; Rh 0.00 1.52 -4.07; Rh -1.34 -0.80 -4.07; Rh 1.34 -0.80 -4.07; C 1.01 -2.53 3.43; Rh -2.67 3.06 -1.91; Rh 2.68 3.07 -1.91; Rh 4.01 0.75 -1.90; Rh -4.02 0.75 -1.91; Rh -1.33 -3.88 -1.91; C 3.02 -0.60 3.33; Rh 1.34 -3.89 -1.91; C -0.33 2.88 3.53; Rh -4.01 2.31 0.24; C -3.00 -1.37 3.26; Rh 4.03 -2.36 0.25; C 2.35 2.10 3.46; C -3.34 -0.02 3.34; C -1.33 -3.12 3.35; C 0.01 -3.50 3.43; C -2.67 2.30 3.48; C -1.67 3.26 3.47; C 2.35 -2.92 3.42; C 3.36 -1.96 3.35; Rh 2.69 1.53 -4.09; Rh -2.69 1.53 -4.10; Rh 0.00 -3.13 -4.09; C 4.02 0.37 3.26; C 0.68 3.84 3.47; C 3.69 1.72 3.33; C 2.02 3.46 3.48; Rh 5.35 -0.02 0.27; Rh -5.36 -0.03 0.25; Rh 1.34 3.84 -4.07; Rh -1.34 3.84 -4.07; C -4.68 0.37 3.35; Rh -4.01 -0.80 -4.07; Rh 4.02 -0.79 -4.07; Rh 2.68 -3.11 -4.07; Rh -2.68 -3.12 -4.07; Rh 5.36 -1.57 -1.90; C -4.01 2.68 3.44; C 4.70 -2.35 3.34; C 5.36 -0.02 3.19; Rh 0.00 -0.03 -6.27; C -5.01 1.72 3.43; C 5.70 -1.38 3.27; Rh 1.34 2.29 -6.27; Rh -1.34 2.30 -6.27; Rh -2.68 -0.02 -6.27; Rh 2.67 -0.03 -6.27; Rh 1.34 -2.34 -6.27; Rh -1.34 -2.35 -6.27; Rh -5.36 1.52 -4.07; C -0.68 -0.81 6.82; C -2.02 -0.42 6.64; C 1.69 -0.22 6.83; Rh -6.70 2.29 0.24; C 0.33 0.15 7.08; Rh 6.72 -2.33 0.25; C -0.35 -2.15 6.84; C -3.01 -1.38 6.38; C 2.68 0.74 6.64; C 0.00 1.52 7.12; C 2.02 -1.57 6.82; C -2.35 0.93 6.83; C -2.67 -2.74 6.38; C -1.34 -3.12 6.64; C -1.35 1.91 7.08; C 2.35 2.09 6.82; C -6.35 2.10 3.44; C 4.01 0.36 6.38; C 1.02 2.49 7.08; C 1.00 -2.52 7.10; C 3.35 -1.96 6.64; C -1.67 3.27 6.82; C 4.35 -1.00 6.38; C -4.36 -0.99 6.38; Rh -4.02 2.30 -6.27; Rh 4.02 -2.34 -6.27; C -3.69 1.31 6.82; C 0.66 3.85 6.83; C 7.04 -1.77 3.34; C -4.69 0.35 6.64; C -1.02 -4.47 6.82; Rh -5.36 -0.02 -6.27; C 1.34 -3.89 7.15; Rh 5.36 -0.03 -6.28; C 3.69 -3.30 6.84; C -4.00 2.67 7.10; Rh 1.34 0.75 -8.47; Rh -1.34 0.75 -8.47; Rh 0.00 -1.57 -8.46; C 5.69 -1.39 6.38; Rh 0.00 3.07 -8.47; Rh 2.68 -1.57 -8.46; Rh -2.68 -1.57 -8.47; C -6.02 0.73 6.84; Rh 0.02 -0.03 9.35; C 6.03 -2.73 6.64; Rh 2.67 3.06 -8.46; Rh -2.67 3.06 -8.47; Rh -4.02 0.74 -8.46; Rh 4.02 0.74 -8.47; Rh 1.34 -3.89 -8.46; Rh -1.34 -3.89 -8.47; Rh -6.70 2.30 -6.27; Rh 6.70 -2.35 -6.27; Rh -1.35 2.28 9.35; Rh 1.33 2.31 9.35; Rh 1.31 -2.34 9.36; C -6.38 2.09 7.10; Rh -2.68 -0.05 9.43; Rh 2.69 -0.02 9.43; Rh -1.36 -2.36 9.43; Rh 5.36 -1.57 -8.47; Rh -4.00 2.31 9.36; Rh 4.01 -2.33 9.43; Rh -1.33 -0.79 -10.63; Rh 0.00 1.52 -10.64; Rh 1.33 -0.81 -10.64; Rh -5.34 -0.04 9.43; Rh 5.36 -0.03 9.45; Rh 2.66 1.52 -10.64; Rh 0.01 -3.12 -10.63; Rh -2.69 1.53 -10.65; Rh -1.34 3.83 -10.64; Rh 4.01 -0.81 -10.63; Rh -4.02 -0.79 -10.63; Rh 2.67 -3.13 -10.63; Rh -2.67 -3.12 -10.63; Rh 1.35 3.84 -10.64; Rh -6.69 2.27 9.36; Rh 6.68 -2.34 9.43; Rh -5.36 1.53 -10.62"}, "notes_on_the_results": {"doubts": ["In RPBE+D4, at the interface, the program questioned a state or an energy (dispersion_reference_change)."]}, "run_times": ["r²SCAN+rVV10 stresses of the perfect crystal, for its lattice, in the DFT code (1 atoms): 10 s on 16 vCPUs (AMD EPYC).", "relaxations with the learned potential PET-MAD, which propose the guest's sites, 3 runs (108 to 155 atoms): 116 to 485 s each on 16 vCPUs (AMD EPYC).", "r²SCAN+rVV10 relaxation, 14 runs (108 to 156 atoms): 190 to 2,550 s each on 8 vCPUs (AMD EPYC, AMD EPYC 9755, Intel Xeon).", "r²SCAN+rVV10 single point, with a search for lower electronic states, in the DFT code, 11 runs (108 to 156 atoms): 332 to 4,953 s each on 16 vCPUs (AMD EPYC, AMD EPYC 9755, Intel Xeon).", "rev-vdW-DF2 stresses of the perfect crystal, for its lattice, in the DFT code (1 atoms): 8 s on 16 vCPUs (AMD EPYC).", "rev-vdW-DF2 single point, with a search for lower electronic states, in the DFT code (108 atoms): 288 s on 16 vCPUs (AMD EPYC 9755).", "rev-vdW-DF2 single point, with a search for lower electronic states, in the DFT code, 3 runs (108 to 155 atoms): 19 to 27 s each on one H200.", "RPBE+D4 stresses of the perfect crystal, for its lattice, in the DFT code (1 atoms): 10 s on 16 vCPUs (AMD EPYC).", "RPBE+D4 single point, with a search for lower electronic states, in the DFT code (108 atoms): 141 s on 16 vCPUs (AMD EPYC).", "RPBE+D4 single point, with a search for lower electronic states, in the DFT code, 3 runs (108 to 155 atoms): 18 to 25 s each on one H200.", "rev-vdW-DF2 single point, with a search for lower electronic states, in the DFT code, 4 runs (155 to 156 atoms): 25 to 37 s each on one H100.", "RPBE+D4 single point, with a search for lower electronic states, in the DFT code, 4 runs (155 to 156 atoms): 20 to 68 s each on one H100.", "r²SCAN+rVV10 relaxation (155 atoms): 44 s on one H200.", "r²SCAN+rVV10 relaxation, 16 runs (155 to 156 atoms): 14 to 109 s each on one H100.", "r²SCAN+rVV10 single point, with a search for lower electronic states, in the DFT code (155 atoms): 114 s on one H200.", "r²SCAN+rVV10 single point, with a search for lower electronic states, in the DFT code, 4 runs (155 to 156 atoms): 81 to 111 s each on one H100."]}